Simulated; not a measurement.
{"material": "Ni5Al3", "structure_type": "space group Cmmm", "space_group": "Cmmm (65)", "method": "Plane-wave PAW DFT, on a perfect, fully ordered crystal. r²SCAN, PBEsol and RPBE each relaxed it at 0 K within its space group, and searched its primitive cell for a lower electronic or magnetic state. Each keeps its own lattice. The main method is r²SCAN, whose lattice and moments any further method takes, with no such search. Spin–orbit coupling is left out unless it's named. Each film or square line is a flawless single crystal at 295 K, with the bulk's bands, and with walls that are assumed to scatter every electron diffusely. Grain boundaries, liners, surface states and confinement are left out, so the narrowest widths only show that model's limit. It's solved in the relaxation-time approximation, in which each state takes the transport time of the nearest patch of the Fermi surface in the bulk's full Boltzmann solution for scattering by phonons. A mean is over 192 evenly spread orientations, as for long grains in series.", "lab_check": "This model passed its lab check on elemental metals' films. With diffuse faces the main method differed from 16 measured rises in resistivity of thin single-crystal films, of 6 elemental metals and nearly all from one laboratory, by 39% on average (12 too low), where our limit for passing is 50%, and gave about half of the one magnet's. It differed from 12 less certain values by a factor of 1.5 on average. An earlier study of this model missed a stricter limit on more films. Lines are unchecked. No compound has a firm check.", "conventional_cell_by_method": {"r²SCAN": {"a_A": 6.5772, "b_A": 7.4016, "c_A": 3.7279}, "PBEsol": {"a_A": 6.5769, "b_A": 7.3931, "c_A": 3.7206}, "RPBE": {"a_A": 6.713, "b_A": 7.5512, "c_A": 3.7983}}, "primitive_cell_in_r²SCAN": {"vectors_A": [[3.2886, -3.7008, 0.0], [3.2886, 3.7008, 0.0], [0.0, 0.0, 3.7279]], "fractional_sites": [["Al", 0.5, 0.5, 0.0], ["Al", 0.779, 0.221, 0.5], ["Al", 0.221, 0.779, 0.5], ["Ni", 0.0, 0.0, 0.0], ["Ni", 0.0, 0.5, 0.0], ["Ni", 0.5, 0.0, 0.0], ["Ni", 0.2761, 0.2761, 0.5], ["Ni", 0.7239, 0.7239, 0.5]]}, "largest_difference_from_a_fuller_solution_on_the_Cartesian_axes_at_5_to_20_nm_percent": {"r²SCAN": 0.9, "PBEsol": 0.8, "RPBE": 1.0}, "widths_nm": [2, 3, 4, 5, 7, 10, 15, 20, 30, 50], "mean_resistivity_uohm_cm": {"r²SCAN": {"bulk": 13.4, "film": [42.9, 34.1, 29.5, 26.5, 23.0, 20.1, 17.9, 16.7, 15.5, 14.6], "line": [80.3, 58.4, 47.3, 40.6, 32.8, 26.9, 22.2, 19.9, 17.6, 15.8]}, "PBEsol": {"bulk": 13.6, "film": [42.3, 33.8, 29.2, 26.3, 22.9, 20.1, 17.9, 16.8, 15.6, 14.8], "line": [78.5, 57.3, 46.5, 40.0, 32.4, 26.6, 22.1, 19.9, 17.6, 15.9]}, "RPBE": {"bulk": 15.4, "film": [45.6, 36.6, 31.8, 28.7, 25.1, 22.2, 19.9, 18.7, 17.5, 16.7], "line": [82.9, 60.8, 49.6, 42.8, 34.9, 29.0, 24.3, 21.9, 19.6, 17.9]}}, "least_and_most_of_the_orientations_tried_in_r²SCAN_uohm_cm": {"film": {"5 nm": [17.1, 41.8], "10 nm": [14.2, 30.8], "20 nm": [12.6, 24.6]}, "line": {"5 nm": [28.0, 63.2], "10 nm": [19.5, 40.5], "20 nm": [15.1, 29.1]}}, "by_top_face_in_r²SCAN_uohm_cm": {"(001), with the current along [110]": {"film": {"5 nm": 31.4, "10 nm": 23.3, "20 nm": 19.1}, "line": {"5 nm": 44.3, "10 nm": 29.6, "20 nm": 22.2}}, "(001), with the current at right angles to [110]": {"film": {"5 nm": 29.8, "10 nm": 22.1, "20 nm": 18.0}, "line": {"5 nm": 41.2, "10 nm": 27.6, "20 nm": 20.7}}, "(100), with the current along [001]": {"film": {"5 nm": 22.2, "10 nm": 17.0, "20 nm": 14.0}, "line": {"5 nm": 29.4, "10 nm": 20.4, "20 nm": 15.6}}, "(100), with the current at right angles to [001]": {"film": {"5 nm": 41.8, "10 nm": 30.8, "20 nm": 24.6}, "line": {"5 nm": 63.1, "10 nm": 40.4, "20 nm": 29.0}}, "(010), with the current along [001]": {"film": {"5 nm": 17.1, "10 nm": 14.2, "20 nm": 12.6}, "line": {"5 nm": 29.3, "10 nm": 20.4, "20 nm": 15.6}}, "(010), with the current at right angles to [001]": {"film": {"5 nm": 18.6, "10 nm": 15.0, "20 nm": 12.9}, "line": {"5 nm": 33.6, "10 nm": 22.1, "20 nm": 16.2}}, "(110), with the current along [001]": {"film": {"5 nm": 21.2, "10 nm": 16.2, "20 nm": 13.5}, "line": {"5 nm": 29.6, "10 nm": 20.6, "20 nm": 15.7}}, "(110), with the current at right angles to [001]": {"film": {"5 nm": 28.1, "10 nm": 21.8, "20 nm": 18.4}, "line": {"5 nm": 44.3, "10 nm": 29.6, "20 nm": 22.2}}, "(101), with the current along [010]": {"film": {"5 nm": 37.6, "10 nm": 28.4, "20 nm": 23.4}, "line": {"5 nm": 63.2, "10 nm": 40.5, "20 nm": 29.1}}, "(101), with the current at right angles to [010]": {"film": {"5 nm": 20.2, "10 nm": 15.7, "20 nm": 13.2}, "line": {"5 nm": 28.3, "10 nm": 19.8, "20 nm": 15.2}}, "(011), with the current along [100]": {"film": {"5 nm": 23.2, "10 nm": 17.1, "20 nm": 13.8}, "line": {"5 nm": 33.9, "10 nm": 22.3, "20 nm": 16.3}}, "(011), with the current at right angles to [100]": {"film": {"5 nm": 33.7, "10 nm": 25.7, "20 nm": 21.3}, "line": {"5 nm": 56.3, "10 nm": 36.6, "20 nm": 26.5}}, "(111), with the current along [1-10]": {"film": {"5 nm": 29.3, "10 nm": 22.4, "20 nm": 18.7}, "line": {"5 nm": 44.2, "10 nm": 29.5, "20 nm": 22.1}}, "(111), with the current at right angles to [1-10]": {"film": {"5 nm": 25.8, "10 nm": 19.7, "20 nm": 16.3}, "line": {"5 nm": 39.0, "10 nm": 25.8, "20 nm": 19.1}}}, "mean_resistivity_of_a_10_nm_line": {"range_across_methods_as_percent_of_their_mean": 8.4, "over_copper's_in_the_same_functional": {"r²SCAN": 3.31, "PBEsol": 3.32, "RPBE": 3.34}}, "mean_resistivity_of_a_5_nm_line": {"range_across_methods_as_percent_of_their_mean": 6.9, "over_copper's_in_the_same_functional": {"r²SCAN": 2.8, "PBEsol": 2.78, "RPBE": 2.77}}, "run_times": ["r²SCAN relaxation of the crystal, with a search for lower electronic states, in the DFT code (8 atoms): 131 s on 16 vCPUs (AMD EPYC).", "PBEsol relaxation of the crystal, with a search for lower electronic states, in the DFT code (8 atoms): 70 s on 32 vCPUs (AMD EPYC).", "RPBE relaxation of the crystal, with a search for lower electronic states, in the DFT code (8 atoms): 68 s on 32 vCPUs (AMD EPYC).", "r²SCAN phonons and phonon-limited resistivity, in the DFT code (8 atoms): 2,031 s on 32 vCPUs (AMD EPYC).", "PBEsol phonons and phonon-limited resistivity, in the DFT code (8 atoms): 1,377 s on 32 vCPUs (AMD EPYC).", "RPBE phonons and phonon-limited resistivity, in the DFT code (8 atoms): 1,637 s on 32 vCPUs (AMD EPYC)."]}